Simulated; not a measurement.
{"formula": "Li", "space_group": "P6_3/mmc", "property": "relaxed structure and formation energy", "method": {"name": "r²SCAN", "program": "dft", "known_error": "On elements in our tests, it missed measured volumes by 1.5% on average. Its competing phases and elements may have used any of our builds. Put on one zero, their energies agreed within 0.13 meV per atom in nine of ten, but about one magnetic run in fifty ended in another state."}, "notes": ["A learned potential took the relaxation's first steps, and DFT finished it. No distortion of lower symmetry was looked for, except any that an order of spins or orbitals brings, so the crystal may be unstable against one.", "The hull is built from a list of measured and predicted phases of these elements, in the same method. Most of those were relaxed by a learned potential and then loosely by DFT, which in a few left the potential's cell as it was.", "The states at the Fermi level are averaged over about 0.1 eV.", "The formation energy is relative to bcc Li."], "structure": {"cell": {"a": 3.103, "c": 5.033}, "sites": [["Li", "2c", "1/3", "2/3", 0.25]], "relaxed_in": "r²SCAN", "before_relaxation": {"source": "a calculated one from the Materials Project", "space_group": "P6_3/mmc", "cell": {"a": 3.015, "c": 5.108}, "sites": [["Li", "2c", "1/3", "2/3", 0.25]]}}, "values": {"formation_energy_eV_per_atom": 0.0, "energy_above_hull_meV_per_atom": 0, "cohesive_energy_eV_per_atom": 1.58, "band_gap_eV": 0.0, "states_at_fermi_level_per_eV_per_atom": 0.46, "unenhanced_sommerfeld_coefficient_mJ_per_K2_per_mol_of_atoms": 1.09, "density_g_per_cm3": 0.55, "volume_Å3_per_atom": 20.99, "magnetic_order": "none", "dimensions_of_bonding": 3, "is_polar": false, "nearest_neighbours_Å": {"Li–Li": 3.09}, "neighbours": {"Li": "12 Li (6 at 3.09 and 6 at 3.10 Å) [anticuboctahedron]"}}, "measured": ["Measured on Li (bcc, Im-3m): Sommerfeld coefficient 1.63 mJ/(K²·mol of atoms).", "Measured on Li (bcc, Im-3m): band gap 0 eV (a metal, no gap).", "Measured on Li (phase not stated): band gap 0 eV (a metal, no gap).", "Measured on Li (bcc, Im-3m): cohesive energy 1.63 eV per atom.", "Measured on Li (Im-3m): cohesive energy 1.67 eV per atom (with the zero-point energy taken out).", "Measured on Li (Im-3m): cohesive energy 39 kcal/mol (heat of sublimation, approximate).", "Measured: density 0.544 g/cm³ (hcp, 78 K, X-ray diffraction).", "Measured: volume 21.34 Å³/atom (78 K, diffraction)."], "notes_on_the_results": {"notes": ["Another structure of this formula, a measured one (COD 9017802) in space group R-3m, is level with the crystal, and has nearly the same volume.", "No moments survive from a start with parallel spins."]}, "run_times": {"relaxation_and_ground_state": ["r²SCAN single point (2 atoms, 320 k-points, spin-polarised): 4 s on 4 vCPUs (AMD EPYC).", "r²SCAN relaxation, 2 runs (2 atoms): 9 s (2,560 k-points, 6 steps) and 13 s (5,733 k-points, 5 steps) on 4 vCPUs (AMD EPYC).", "r²SCAN single point with band energies (2 atoms, 1,352 k-points, bands at 356 k-points): 5 s on 4 vCPUs (AMD EPYC).", "Together these used 2.1 vCPU-minutes."]}}